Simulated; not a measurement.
{"formula": "Cu2HgGeTeSe3", "space_group": "Cm", "property": "surface energy and work function", "of": {"face": "(1 1 -1)", "terminations": ["Hg, with Se at 0.71 Å beneath it as cut", "Se, with Cu at 0.53 Å and Se at 1.43 Å beneath it as cut"]}, "method": {"name": "r²SCAN+rVV10 on a slab", "program": "dft", "known_error": "In our r²SCAN tests, work functions were 0.2 eV too low on average and up to 0.7 (37 faces of 16 crystals), and five elements' mean surface energies within 21% of measurement; compounds' are untested."}, "notes": ["The surface stress is rough: in our test on one face of a metal, it went from 0.8 to 1.9 N/m with the mesh and the thickness.", "The cut breaks 5.4 Cu–Se (2.39 to 2.41 Å) and 5.4 Hg–Se (2.68 to 2.70 Å) bonds per nm², for the two new faces together.", "The slab's two sides differ, so its energy and stress are their means, and any pair of numbers is in the order of the terminations.", "The slab is bare and stoichiometric. A learned potential (PET-OMat) chose its cut and starting positions, from which r²SCAN+rVV10 relaxed it, with its middle held. A reconstruction may have been missed, and no other thickness was tried.", "The values leave out spin–orbit coupling.", "The remaining notes are on the crystal's structure and ground state.", "r²SCAN+rVV10 puts Cu's and Ag's filled d levels too high, so such a compound's gap is typically 0.6 to 1.1 eV too narrow, and can close."], "caution": "Some of these results are doubtful; see the notes after them.", "values": {"mean_surface_energy_J_per_m2": 0.58, "work_function_eV": [5.34, 5.66], "mean_tensile_surface_stress_averaged_over_directions_N_per_m": 0.8, "outer_atoms_move_out_from_slab_middle_A": [{"Hg": 0.03}, {"Se": -0.17}]}, "structure": {"cell": {"a": 8.31, "b": 8.282, "c": 6.941, "beta": 126.05}, "sites": [["Cu", "4b", 0, 0.236, 0], ["Hg", "2a", 0.49, 0, 0.483], ["Ge", "2a", 0.9752, 0, 0.4796], ["Te", "2a", 0.3611, 0, 0.7716], ["Se", "2a", 0.8885, 0, 0.7549], ["Se", "4b", 0.3536, 0.2706, 0.2137]], "relaxed_in": "r²SCAN+rVV10", "starting_structure": "a calculated one from the Open Quantum Materials Database", "slab": {"atoms": 24, "thickness_A": 15.5, "surface_cell": {"a": 5.87, "b": 6.97, "gamma": 114.3}}}, "ground_state": {"method": "r²SCAN+rVV10", "program": "dft", "energy_above_hull_meV_per_atom": 25, "magnetic_order": "none"}, "notes_on_the_results": {"notes": ["Relaxing moves Hg atoms by up to 2.4 Å, so the values are of a face that has rearranged, and may no longer end as it was cut.", "Another cut of this face gives 0.51 J/m², as the mean of its two sides."]}, "run_times": {"this_property": ["The learned potential PET-OMat, first guess at the structure, which DFT may not use (8 atoms): 7 s on 4 vCPUs (Intel Xeon).", "The learned potential PET-OMat, screening and relaxations of candidate slabs, 3 runs (at most 112 atoms): from 58 s (1 face) to 6.8 min (13 faces) on 16 vCPUs (AMD EPYC), summing to 8.9 min.", "r²SCAN+rVV10 relaxation in a fixed cell, 5 runs (cell with vacuum): from 1.7 min (24 atoms, 42 k-points, 6 steps) to 4.1 min (48 atoms, 24 k-points, 8 steps) on 16 vCPUs (AMD EPYC), summing to 14 min.", "r²SCAN+rVV10 single point, 10 runs: from 38 s (8 atoms, 1,200 k-points) to 3.1 min (48 atoms, 40 k-points, cell with vacuum) on 16 vCPUs (AMD EPYC), summing to 17 min.", "r²SCAN+rVV10 single point with band energies, 3 runs (cell with vacuum): from 2.4 min (24 atoms, 100 k-points, bands at 38 k-points) to 4.9 min (48 atoms, 40 k-points, bands at 17 k-points) on 16 vCPUs (AMD EPYC), summing to 11 min.", "Together these used 13 vCPU-hours.", "These runs were for 5 cuts of its faces together."]}}